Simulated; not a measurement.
{"formula": "LaY3(BO3)4", "space_group": "R32", "property": "Pockels effect", "method": {"name": "r²SCAN perturbation theory for χ⁽²⁾, the Raman tensors, the Born charges and the vibrations at Γ, in a clamped cell at 0 K and at low optical frequency", "program": "The DFT code, with our own scripts for combining those by Veithen, Gonze and Ghosez's formula", "known_error": "In our tests of χ⁽²⁾, from which the electrons' part follows, on 17 crystals with gaps over 1.5 eV in r²SCAN, a main entry was typically 15% from the one measured with infrared light and at worst 3 times it, in NaNO₂, and small entries were far rougher."}, "notes": ["The electrons' response keeps r²SCAN's own gap, which is about 4.8 eV on its k-mesh, though a mesh can miss the band edges. The electrons' part of r doesn't rest on the vibrations, and is given for its own best directions.", "The remaining notes are on the crystal's structure and ground state.", "The gap in r²SCAN is typically 20 to 30% too narrow, by our tests."], "values": {"largest_r_pm_per_V": null, "largest_n3r_pm_per_V": null, "largest_n3r_over_the_permittivity_along_the_field_pm_per_V": null, "largest_electrons_part_pm_per_V": 0.9, "refractive_indices_for_light_polarised": {"across c": 1.81, "along c": 1.73}}, "structure": {"cell": {"a": 10.147, "c": 8.536}, "sites": [["La", "3a", 0, 0, 0], ["Y", "9d", 0.5375, 0, 0], ["B", "3b", 0, 0, 0.5], ["B", "9e", 0.4609, 0, 0.5], ["O", "9e", 0.5962, 0, 0.5], ["O", "9e", 0.8646, 0, 0.5], ["O", "18f", 0.0061, 0.2018, 0.1731]], "relaxed_in": "r²SCAN", "starting_structure": "a calculated one from the Alexandria database"}, "ground_state": {"method": "r²SCAN", "program": "dft", "energy_above_hull_meV_per_atom": 45, "magnetic_order": "none"}, "notes_on_the_results": {"notes": ["No r is given. A vibration at Γ is imaginary, at 41i cm⁻¹, so in r²SCAN the crystal would distort, unless zero-point motion or heat holds it. The ions' response is given only at a minimum. That vibration's kinetic energy is 42% O, 33% Y and 24% La. Moving the atoms along the vibration at 41i cm⁻¹ would lower the space group to R3."]}, "run_times": {"this_property": ["r²SCAN DFPT Raman tensors and χ⁽²⁾ with their ground state (20 atoms, 3×3×3 k-mesh, further k-points of its own for the field's response): 48 s on 16 vCPUs (Intel Xeon).", "r²SCAN DFPT Γ-point phonons, permittivity and Born charges with their ground state (20 atoms, 54 k-points, further k-points of its own for the field's response): 49 s on 16 vCPUs (Intel Xeon).", "Together these used 26 vCPU-minutes."]}}